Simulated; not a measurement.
{"formula": "Mg3Hf2TiN6", "space_group": "C2/m", "property": "dielectric response", "method": {"name": "r²SCAN perturbation theory, at 0 K", "program": "dft", "known_error": "In our tests against measurements, in r²SCAN, electronic permittivities over 5, in transition metals' compounds, were typically 16% too high (12 crystals)."}, "notes": ["In our tests on crystals that have gaps under 1.5 eV and no Pb or Bi, the electronic permittivity was up to 40% off.", "The indices and the reflectance, at normal incidence, hold well below the gap and above the vibrations, and the polarisability is by Clausius and Mossotti's relation. A single permittivity is a mean over directions, and the single index and the reflectance follow from the mean electronic permittivity. The principal indices are listed lowest first, and the birefringence is their spread.", "Tensors have x along a and y in the plane of a and b, and a Born tensor is that of the atom at its site's listed position, with a row for each direction of the field. An element's sites are numbered in the structure's order.", "The listed frequencies are harmonic, at Γ and transverse, with each degenerate set given once, and a negative one is imaginary. Stability away from Γ wasn't calculated.", "The values leave out spin–orbit coupling."], "caution": "Some of these results are doubtful; see the notes after them.", "structure": {"cell": {"a": 13.595, "b": 3.129, "c": 6.229, "beta": 102.96}, "sites": [["Mg", "2a", 0, 0, 0], ["Mg", "4i", 0.3371, 0, 0.6676], ["Hf", "4i", 0.3352, 0, 0.172], ["Ti", "2c", 0, 0, 0.5], ["N", "4i", 0.1592, 0, 0.5844], ["N", "4i", 0.1681, 0, 0.0772], ["N", "4i", 0.498, 0, 0.2674]], "relaxed_in": "r²SCAN", "starting_structure": "a calculated one from the Alexandria database"}, "values": {"static_permittivity": null, "electronic_permittivity": 8.15, "ionic_permittivity": null, "refractive_index": 2.85, "principal_refractive_indices": [2.496, 3.012, 3.024], "birefringence": 0.528, "reflectance_below_the_gap": 0.231, "electronic_polarisability_Å3_per_formula_unit": 21.7, "static_permittivity_tensor": null, "electronic_permittivity_tensor": [[7.51, 0, 1.42], [0, 9.14, 0], [1.42, 0, 7.79]], "born_charges_e": [{"site": "Mg1", "mean": 2.35, "tensor": [[2.45, 0, -0.49], [0, 1.94, 0], [-0.6, 0, 2.66]]}, {"site": "Mg2", "mean": 2.24, "tensor": [[2.58, 0, -0.63], [0, 1.88, 0], [-0.56, 0, 2.27]]}, {"site": "Hf", "mean": 5.2, "tensor": [[4.42, 0, 1.81], [0, 6.03, 0], [1.72, 0, 5.14]]}, {"site": "Ti", "mean": 5.51, "tensor": [[4.74, 0, 1.58], [0, 7.34, 0], [1.72, 0, 4.47]]}, {"site": "N1", "mean": -3.75, "tensor": [[-3.84, 0, -0.61], [0, -3.91, 0], [-0.76, 0, -3.5]]}, {"site": "N2", "mean": -3.78, "tensor": [[-3.53, 0, -0.62], [0, -4.0, 0], [-0.52, 0, -3.79]]}, {"site": "N3", "mean": -3.84, "tensor": [[-3.23, 0, -0.49], [0, -4.63, 0], [-0.44, 0, -3.68]]}], "infrared_active_frequencies_cm-1": [-177, 111, 157, 165, 235, 237, 288, 301, 306, 343, 390, 394, 431, 452, 468, 515, 655, 686], "permittivity_that_each_adds": null, "other_optical_frequencies_cm-1": [112, 123, 195, 241, 294, 363, 399, 428, 441, 456, 517, 530, 605, 630, 695], "highest_polar_longitudinal_frequency_cm-1": 709}, "ground_state": {"method": "r²SCAN", "program": "dft", "energy_above_hull_meV_per_atom": 25, "magnetic_order": "none"}, "notes_on_the_results": {"notes": ["The least direct gap is only 1.24 eV in r²SCAN, whose gaps are usually too narrow, so the electronic permittivity and the figures that grow with it may be too large. In our tests r²SCAN's ε∞ was 7% above measurement in GaAs, but 29% in Cu₂O, whose band edge has d states.", "The static permittivity is too unsure to count as a result. A vibration at Γ is imaginary, at 177i cm⁻¹, so in r²SCAN the crystal would distort, unless zero-point motion or heat holds it. The ions' response holds only at a minimum. Moving the atoms along the vibration at 177i cm⁻¹ would lower the space group to C2. From the electrons and the real vibrations alone, the static permittivity would be 40.2 along b, and from 25.2 to 145 in the plane of a and c, with a mean of 70.2. That leaves out a polar vibration that came out imaginary or at zero, so a real crystal's value may be far higher for a field along that vibration's dipole.", "The lowest optical vibration's kinetic energy is 68% Ti and 29% N, and the highest one's 99% N.", "By site, the lowest vibration's kinetic energy is 68% Ti and 27% N3.", "The structure's symmetry forbids piezoelectricity.", "The remaining notes are on the crystal's structure and ground state.", "At its size, the gap in r²SCAN is typically 20 to 40% too narrow, by our tests, and can be under half the real one."]}, "run_times": {"this_property": ["r²SCAN DFPT Γ-point phonons, permittivity and Born charges with their ground state (12 atoms, 200 k-points, further k-points of its own for the field's response): 1.8 min on 16 vCPUs (Intel Xeon)."]}}